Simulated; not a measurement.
{"formula": "TlBi4F13", "space_group": "I-4", "property": "electric field gradients and quadrupole couplings", "method": {"name": "r²SCAN", "program": "dft", "known_error": "In our tests on 74 crystals, 83 quadrupole couplings of various elements lay typically 10% from the measured ones, and within 25% four times in five, though small ones can be far off."}, "notes": ["The gradients are for atoms at rest. Vzz is the tensor's principal value of largest size. A coupling is the size of eQVzz/h, for the isotope's tabulated quadrupole moment Q (Stone, IAEA, INDC(NDS)-0833, 2021, and for Bi arXiv:2503.19488). A site's number counts its element's sites in the structure's order. The gradients are calculated with harder PAW data than usual, which can change the gradients at elements other than Bi by about a tenth.", "Spin–orbit coupling is left out, which can move the gradients at and beside Tl and Bi. In our tests it moved some heavy elements' by next to nothing, and Bi's in Bi₂Se₃ by over half.", "The remaining notes are on the crystal's structure and ground state.", "Without spin–orbit coupling, the gap in r²SCAN of a compound of Pb, Bi or Po can be far wider than the real one, as it is in PbTe and Bi₂Te₃.", "With spin–orbit coupling a gap in r²SCAN is usually too narrow, so it needn't be nearer the real one than the gap without."], "values": {"sites": {"Tl": {"Vzz_1e21_V_per_m2": -11.6, "asymmetry": 0.0}, "Bi": {"Vzz_1e21_V_per_m2": -28.9, "asymmetry": 0.33, "Vzz_axis": "at 43° to its shortest bond (to F)", "isotope": "209Bi", "quadrupole_coupling_size_MHz": 295, "highest_NQR_line_MHz": 48.7}, "F1": {"Vzz_1e21_V_per_m2": 2.46, "asymmetry": 0.0}, "F2": {"Vzz_1e21_V_per_m2": 5.9, "asymmetry": 0.71}, "F3": {"Vzz_1e21_V_per_m2": 7.86, "asymmetry": 0.51}, "F4": {"Vzz_1e21_V_per_m2": 7.12, "asymmetry": 0.43}}}, "structure": {"cell": {"a": 9.178, "c": 6.382}, "sites": [["Tl", "2a", 0, 0, 0], ["Bi", "8g", 0.0513, 0.3023, 0.5053], ["F", "2c", 0, 0.5, 0.25], ["F", "8g", 0.0616, 0.3591, 0.8917], ["F", "8g", 0.0896, 0.8555, 0.6619], ["F", "8g", 0.1187, 0.7599, 0.2797]], "relaxed_in": "r²SCAN", "starting_structure": "a guess, made by putting other elements into another crystal's structure, and relaxing or resizing it with learned potentials"}, "ground_state": {"method": "r²SCAN", "program": "dft", "energy_above_hull_meV_per_atom": 0, "magnetic_order": "none"}, "notes_on_the_results": {"notes": ["By Löwdin's projections, Bi's p orbital along the axis of Vzz holds 0.46 electrons, and the two across it 0.41 each on average. These counts move charge from anions to cations, so they compare only between sites with like neighbours, and to about 0.03 electron. In our tests an imbalance of under 0.2 electron followed the gradient poorly."]}, "run_times": {"this_property": ["r²SCAN single point with electric field gradients (18 atoms, 160 k-points, 800 eV cutoff): 2.4 min on 4 vCPUs (Intel Xeon).", "r²SCAN single point (18 atoms, 160 k-points): 58 s on 4 vCPUs (Intel Xeon).", "Together these used 13 vCPU-minutes."]}}